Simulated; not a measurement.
{"material": "amorphous SiO₂/largely crystalline HfO₂ with an oxide layer of 75% Ba and 25% Cs", "family": "dipole layers between amorphous silica and largely crystalline hafnia", "design": {"dopant": "Ba", "codopant": "Cs", "share": 25}, "added_cations_1e14_per_cm2": {"Ba": 5.44, "Cs": 1.81}, "method": "Learned potentials made this structure. NEP89 quenched the two films, and PET-MAD relaxed them, and then, with every mass set to 25 u, melted the middle of the stack at 5000 K, held it at 3200 K for 4.5 ps, cooled it to 1400 K in 9 ps and then to 100 K, and relaxed it. r²SCAN at 500 eV (PAW, Γ point, dipole correction) then relaxed it for up to 12 steps, towards 0.12 eV/Å. Atoms tagged 0 stayed where the potentials put them, and those tagged 2 moved as one body. The undoped stacks' and crystalline oxides' values were calculated beforehand in the DFT code, with the same PAW files. A threshold shift is the vacuum step of a blank, which is the same stack with a layer of HfO₂, less this stack's.", "check_against_measurements": "This method missed its check: for six elements, differences between mean shifts were 0.32 V off, where 0.25 was allowed and predicting no change gives 0.44. That supports a large change's direction, and not its size. The other quantities are unchecked. No measured shift was compared for Ba. No measured shift was compared for Cs.", "limits": "There is no silicon channel, gate metal or fixed charge, and the layer was put at the interface by hand. The potentials have no explicit long-range electrostatics. PET-MAD's energies favour large dipoles more than r²SCAN's do, so it probably exaggerates differences between layers. The slab's free faces can set its gap. The melt's height is fixed by an assumed volume for each oxide, which the added thickness mostly repeats.", "note": "This is one small glass. Its step scatters from glass to glass by 0.6 to 1.2 V, depending on the layer, so only the mean of many is a prediction. A state's shares are as the DFT code divides it among the atoms, and another division would give other shares.", "zero_of_the_shifts": "The blank only adds HfO₂ to HfO₂, which should shift nothing, yet its vacuum step lies 0.26 ± 0.05 V from that of the stack with no layer, for an unknown cause. So the zero of these shifts is unsure by about that much, and those from the blank were mostly more negative than the measured ones.", "threshold_shift_of_all_cells_V": {"mean": -1.542, "standard_error": 0.089, "cells": 127, "mean_from_the_stack_with_no_layer": -1.273}, "r2SCAN": {"vacuum_step_hafnia_less_silica_eV": 0.408, "slab_gap_eV": 3.331, "highest_filled_state_shares": {"O": 0.88, "Si": 0.0, "Hf": 0.01, "Ba": 0.09, "Cs": 0.02}, "lowest_empty_state_shares": {"O": 0.65, "Si": 0.23, "Hf": 0.0, "Ba": 0.09, "Cs": 0.02}, "threshold_shift_V": -2.001, "largest_force_left_eV_per_angstrom": 0.054, "dopants": {"Ba": {"effective_coordination_number": 3.99, "oxygen_bond_angstrom": 2.563, "share_of_its_oxygens_on_Si": 0.28, "share_of_its_oxygens_on_Hf": 0.67}, "Cs": {"effective_coordination_number": 4.64, "oxygen_bond_angstrom": 3.023, "share_of_its_oxygens_on_Si": 0.11, "share_of_its_oxygens_on_Hf": 0.78}}, "Si_O_Si_bridges": 46, "oxygens_on_one_Si": 4, "O_O_bonds": 0}, "structure_from_the_learned_potentials": {"cell_angstrom": [10.5, 10.5, 30.0], "elements": "O O O Si O O Si O O Si Si Si O O Si Si O Si O Si O Si Si Si O O Si O Si O O O Si Si O O Si O O Si O O Si O O O O O O O O O O Si O Si Si O O Si O O O O O O O O Si O O O O O O O Hf Hf Hf Hf Hf Hf O Hf O Hf O O O O Hf O Hf O O O Hf O O Hf O O O O O O Hf Hf O O O O Hf Hf O O O O O O O O O O Hf O O O O O Hf Hf Hf Hf O Hf O Hf O O O O O Hf O Ba O O Ba O Cs Ba O O O Ba Ba Cs Ba", "tags": "100100001000001110111101111100100010100001000010111100110001100001110101211222212111111212221122221122111111212121212111212221212211222212121221111111111111111", "positions_angstrom": [[4.759, 1.352, 14.399], [1.394, 6.51, 7.485], [8.62, 4.161, 5.228], [0.516, 6.547, 11.093], [8.257, 10.079, 8.768], [5.277, 7.773, 5.7], [3.845, 8.242, 6.268], [9.301, 0.424, 6.666], [4.872, 8.375, 10.211], [4.896, 7.31, 8.978], [1.675, 0.043, 8.854], [8.517, 4.153, 8.356], [9.757, 8.275, 7.399], [2.667, 0.768, 7.816], [8.244, 10.266, 10.366], [7.093, 2.439, 11.112], [5.976, 1.981, 12.158], [6.628, 7.547, 6.554], [4.282, 5.908, 9.637], [4.66, 1.261, 12.841], [4.298, 1.732, 9.979], [7.239, 7.245, 13.055], [4.367, 3.67, 6.271], [5.506, 9.088, 11.51], [9.511, 9.556, 11.064], [10.054, 5.268, 11.559], [8.457, 5.112, 11.219], [0.306, 7.657, 12.265], [2.022, 5.938, 6.103], [6.277, 7.185, 8.12], [5.838, 8.036, 12.707], [3.202, 4.806, 6.136], [3.911, 0.792, 6.806], [8.727, 9.536, 7.317], [6.495, 2.764, 9.634], [3.847, 7.892, 7.872], [9.818, 8.934, 12.567], [3.892, 2.138, 5.848], [4.679, 3.568, 7.86], [0.535, 7.675, 8.206], [0.061, 2.708, 6.397], [7.93, 3.679, 11.795], [7.195, 4.681, 5.898], [7.486, 8.92, 6.486], [1.434, 8.998, 8.45], [0.747, 5.16, 5.386], [10.382, 10.052, 13.527], [3.81, 9.864, 6.025], [0.039, 7.109, 9.651], [8.274, 1.317, 10.908], [6.708, 8.886, 17.138], [2.043, 0.713, 10.353], [7.202, 4.192, 7.436], [10.064, 4.243, 6.048], [7.655, 6.397, 11.714], [3.381, 5.169, 10.861], [5.148, 2.332, 8.788], [7.341, 6.294, 5.837], [0.371, 0.977, 8.652], [2.954, 2.068, 10.73], [4.602, 10.227, 12.209], [2.702, 7.331, 5.513], [9.688, 4.899, 7.499], [8.979, 2.593, 8.472], [5.714, 4.137, 5.42], [2.038, 6.105, 11.017], [2.637, 3.647, 10.418], [8.279, 5.028, 9.646], [9.943, 1.676, 7.521], [4.151, 5.028, 12.222], [5.21, 1.019, 7.802], [6.888, 9.704, 10.986], [9.969, 0.784, 24.772], [3.024, 0.573, 17.353], [9.993, 9.651, 21.135], [1.22, 3.178, 22.756], [2.972, 4.595, 23.238], [1.22, 1.932, 24.344], [8.226, 7.177, 24.347], [10.057, 5.654, 19.302], [6.472, 4.596, 23.237], [8.346, 3.16, 20.604], [5.088, 1.454, 19.528], [8.234, 8.474, 20.691], [9.765, 7.141, 20.661], [3.05, 0.414, 19.303], [4.717, 9.507, 18.959], [8.231, 8.426, 22.765], [2.869, 5.799, 16.742], [1.221, 5.705, 22.957], [9.972, 9.841, 23.25], [1.223, 8.427, 22.764], [1.279, 3.045, 20.602], [1.343, 6.877, 19.246], [9.976, 8.473, 24.727], [2.971, 8.475, 24.72], [8.221, 1.93, 24.342], [2.969, 3.227, 24.712], [6.153, 5.813, 16.942], [7.201, 7.144, 17.819], [9.97, 3.226, 24.718], [4.72, 0.457, 22.953], [1.109, 4.334, 18.888], [7.021, 6.328, 14.302], [6.503, 9.587, 21.118], [4.119, 3.923, 18.814], [4.836, 8.301, 20.541], [2.898, 5.522, 18.655], [4.723, 5.709, 22.949], [1.172, 9.688, 19.18], [6.469, 3.226, 24.708], [2.946, 1.796, 20.902], [2.969, 9.843, 23.246], [6.564, 0.103, 18.723], [2.976, 6.032, 24.765], [6.765, 7.337, 19.807], [8.223, 0.453, 22.958], [10.044, 4.456, 21.106], [6.471, 1.0, 17.018], [2.892, 4.385, 21.118], [2.971, 0.787, 24.768], [9.166, 6.692, 17.775], [1.219, 0.455, 22.959], [4.718, 3.183, 22.754], [6.471, 9.844, 23.246], [6.432, 3.891, 21.007], [6.473, 6.033, 24.765], [4.017, 6.772, 19.744], [8.227, 3.177, 22.756], [8.224, 5.706, 22.953], [9.996, 0.544, 19.276], [4.525, 3.096, 20.613], [4.72, 1.932, 24.338], [4.724, 7.179, 24.344], [9.972, 6.031, 24.77], [9.973, 4.592, 23.242], [8.423, 9.569, 19.048], [1.223, 7.178, 24.348], [10.02, 1.944, 20.797], [6.474, 8.475, 24.718], [2.998, 9.314, 21.017], [4.722, 8.431, 22.761], [6.469, 0.786, 24.766], [1.093, 8.337, 20.609], [3.214, 1.923, 12.328], [4.631, 5.528, 14.736], [7.881, 1.575, 19.45], [8.514, 4.342, 19.0], [4.672, 9.913, 15.966], [1.314, 1.681, 19.088], [9.624, 5.323, 15.047], [6.376, 3.44, 17.723], [8.432, 8.363, 13.251], [10.095, 2.485, 14.698], [9.95, 0.817, 17.344], [0.135, 1.963, 12.504], [8.543, 0.578, 15.393], [0.942, 8.475, 16.61], [1.364, 2.432, 16.68]]}, "structure_after_r2SCAN": {"cell_angstrom": [10.5, 10.5, 30.0], "elements": "O O O Si O O Si O O Si Si Si O O Si Si O Si O Si O Si Si Si O O Si O Si O O O Si Si O O Si O O Si O O Si O O O O O O O O O O Si O Si Si O O Si O O O O O O O O Si O O O O O O O Hf Hf Hf Hf Hf Hf O Hf O Hf O O O O Hf O Hf O O O Hf O O Hf O O O O O O Hf Hf O O O O Hf Hf O O O O O O O O O O Hf O O O O O Hf Hf Hf Hf O Hf O Hf O O O O O Hf O Ba O O Ba O Cs Ba O O O Ba Ba Cs Ba", "tags": "100100001000001110111101111100100010100001000010111100110001100001110101211222212111111212221122221122111111212121212111212221212211222212121221111111111111111", "positions_angstrom": [[4.734, 1.274, 14.435], [1.394, 6.51, 7.485], [8.62, 4.161, 5.228], [0.543, 6.412, 11.031], [8.257, 10.079, 8.768], [5.277, 7.773, 5.7], [3.845, 8.242, 6.268], [9.301, 0.424, 6.666], [4.848, 8.354, 10.215], [4.896, 7.31, 8.978], [1.675, 0.043, 8.854], [8.517, 4.153, 8.356], [9.757, 8.275, 7.399], [2.667, 0.768, 7.816], [8.244, 10.215, 10.372], [7.089, 2.374, 11.124], [5.975, 1.913, 12.176], [6.628, 7.547, 6.554], [4.292, 5.89, 9.581], [4.656, 1.194, 12.874], [4.312, 1.698, 9.972], [7.252, 7.171, 13.085], [4.367, 3.67, 6.271], [5.512, 9.043, 11.51], [9.495, 9.448, 11.032], [10.098, 5.109, 11.436], [8.476, 5.037, 11.211], [0.28, 7.48, 12.214], [2.022, 5.938, 6.103], [6.277, 7.185, 8.12], [5.887, 7.993, 12.678], [3.202, 4.806, 6.136], [3.911, 0.792, 6.806], [8.727, 9.536, 7.317], [6.503, 2.718, 9.639], [3.847, 7.892, 7.872], [9.854, 8.786, 12.513], [3.892, 2.138, 5.848], [4.679, 3.568, 7.86], [0.535, 7.675, 8.206], [0.061, 2.708, 6.397], [7.922, 3.621, 11.794], [7.195, 4.681, 5.898], [7.486, 8.92, 6.486], [1.434, 8.998, 8.45], [0.747, 5.16, 5.386], [10.554, 9.855, 13.423], [3.81, 9.864, 6.025], [0.055, 7.046, 9.618], [8.283, 1.26, 10.924], [6.702, 8.014, 16.986], [2.06, 0.671, 10.348], [7.202, 4.192, 7.436], [10.064, 4.243, 6.048], [7.742, 6.332, 11.761], [3.422, 5.094, 10.796], [5.148, 2.332, 8.788], [7.341, 6.294, 5.837], [0.371, 0.977, 8.652], [2.969, 2.032, 10.726], [4.604, 10.166, 12.232], [2.702, 7.331, 5.513], [9.688, 4.899, 7.499], [8.979, 2.593, 8.472], [5.714, 4.137, 5.42], [2.078, 6.023, 10.977], [2.64, 3.589, 10.351], [8.222, 5.01, 9.641], [9.943, 1.676, 7.521], [4.243, 4.87, 12.107], [5.21, 1.019, 7.802], [6.866, 9.681, 10.95], [10.068, -0.259, 24.598], [3.14, -0.434, 17.157], [10.081, 8.645, 20.948], [1.319, 2.134, 22.583], [3.072, 3.551, 23.064], [1.319, 0.888, 24.17], [8.325, 6.133, 24.174], [10.164, 4.656, 19.15], [6.571, 3.552, 23.063], [8.459, 2.134, 20.427], [5.19, 0.442, 19.342], [8.34, 7.472, 20.512], [9.857, 6.133, 20.5], [3.156, -0.604, 19.129], [4.794, 8.504, 18.812], [8.33, 7.382, 22.591], [3.072, 4.865, 16.654], [1.321, 4.662, 22.783], [10.072, 8.797, 23.076], [1.322, 7.383, 22.59], [1.379, 2.028, 20.433], [1.466, 5.865, 19.131], [10.075, 7.429, 24.553], [3.07, 7.431, 24.546], [8.32, 0.886, 24.168], [3.069, 2.184, 24.539], [6.493, 4.85, 16.681], [7.349, 6.29, 17.612], [10.07, 2.182, 24.544], [4.82, -0.587, 22.78], [1.218, 3.333, 18.716], [6.98, 6.271, 14.324], [6.609, 8.572, 20.94], [4.196, 2.889, 18.642], [4.943, 7.307, 20.382], [3.016, 4.526, 18.562], [4.822, 4.666, 22.775], [1.273, 8.675, 19.001], [6.568, 2.182, 24.534], [3.049, 0.759, 20.732], [3.068, 8.799, 23.073], [6.644, -0.894, 18.528], [3.075, 4.988, 24.592], [6.875, 6.36, 19.577], [8.322, -0.591, 22.784], [10.153, 3.436, 20.93], [6.559, 0.114, 16.851], [2.99, 3.359, 20.933], [3.07, -0.257, 24.595], [9.302, 5.782, 17.642], [1.318, -0.589, 22.786], [4.818, 2.139, 22.58], [6.57, 8.8, 23.072], [6.536, 2.843, 20.802], [6.572, 4.989, 24.591], [4.178, 5.733, 19.623], [8.326, 2.134, 22.582], [8.323, 4.662, 22.78], [10.1, -0.464, 19.092], [4.624, 2.057, 20.447], [4.819, 0.889, 24.164], [4.823, 6.135, 24.17], [10.071, 4.987, 24.596], [10.072, 3.549, 23.068], [8.524, 8.549, 18.842], [1.322, 6.134, 24.175], [10.127, 0.919, 20.617], [6.573, 7.431, 24.544], [3.089, 8.296, 20.843], [4.821, 7.388, 22.588], [6.568, -0.258, 24.593], [1.185, 7.341, 20.45], [3.231, 1.877, 12.324], [4.82, 4.71, 14.736], [8.003, 0.554, 19.253], [8.661, 3.32, 18.825], [4.846, 9.291, 15.612], [1.429, 0.675, 18.917], [9.412, 4.731, 14.946], [6.479, 2.514, 17.612], [8.453, 8.307, 13.251], [10.075, 2.022, 14.716], [10.128, -0.173, 17.157], [0.182, 1.76, 12.551], [8.667, -0.042, 15.316], [1.17, 7.527, 16.464], [1.536, 1.558, 16.585]]}, "run_times": ["melt and quench of 2 cells with the learned potential PET-MAD, 64 runs (159 atoms): 1,975 to 6,452 s each on 4 vCPUs (AMD EPYC, Intel Xeon).", "r²SCAN relaxation, 127 runs (159 atoms): 155 to 1,009 s each on 16 vCPUs (AMD EPYC, Intel Xeon).", "HSE06 single point, 4 runs (159 atoms): 439 to 896 s each on 16 vCPUs (AMD EPYC, Intel Xeon).", "r²SCAN relaxation (159 atoms): 468 s on 16 vCPUs (AMD EPYC)."]}